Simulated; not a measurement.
{"title": "The residual resistivity of Cu (fcc) with Ag on sites of Cu, 25.0 for each 100 of all its sites", "composition, at.%": {"Cu": 75.0, "Ag": 25.0}, "the perfect crystal": "Cu (fcc), Fm-3m (225)", "series": ["The residual resistivity of Cu (fcc) with Ag on sites of Cu", "The residual resistivity of Cu (fcc) with defects, about 25 for each 100 of all the crystal's sites", "The residual resistivity of metals with Ag on sites of the host, about 25 for each 100 of all the crystal's sites"], "method": "The Kubo–Greenwood formula, summed by our own script on the levels and velocities of plane-wave PAW DFT in VASP 6.6.1, in r²SCAN, PBEsol and LDA, all on structures that PBEsol relaxed at 400 eV on 2×2×2 k-points. Each method has one self-consistent run on each cell, on 8 other inequivalent k-points, at 400 eV, with a Gaussian smearing of 0.1 eV and the PBE PAW datasets Cu and Ag. The runs have no spin, and no moments were tried. A periodic cell conducts perfectly by itself, so each one's conductivity, as a mean over directions, was summed with an added scattering rate η of 0.1 to 0.5 eV (a Lorentzian's half width), and fitted to 1/(ρ + aη) + cη. The result is the cells' mean ρ, and the extrapolation is our own. The atoms are at rest, so it leaves out phonons, as well as grain boundaries, surfaces, spin–orbit coupling and localisation beyond the cell.", "structures found by": "Three supercells of different shapes each had 208 Cu sites. In each, 52 random Cu atoms were replaced by Ag. Each cell was shaken and relaxed on the learned potential PET-MAD, and PBEsol then relaxed its atoms and its cell. The disorder is frozen in, and wasn't annealed. We didn't calculate whether the crystal would hold so much, or would hold it in this form, so a real film may instead have other defects, clusters or a second phase.", "our tests": "We compared about 680 of our results with about 3 defects for each 100 sites, in PBEsol, with the dilute limit by another method and program, which they needn't match exactly. In hosts with ample carriers, about 530 defects with no spin gave a median of 0.99 times that limit, with four fifths between 0.78 and 1.22 times, and all between 0.3 and 2.5. Another 70 weak scatterers, whose limit is under 5 µΩ·cm, gave 0.8 to 2.3 times, and 34 that were run with spin 0.2 to 1.9. In semimetals and other hosts with few carriers, 46 gave 0.1 to 3.3 times. That leaves out the cases that we call unresolved and ten whose guests lay in another place, and no larger amount was compared. The functionals share these errors, so their spread is no bound on them.", "lab check": "This method narrowly passed its lab check on crystals. r²SCAN (or PBEsol, for three with moments) was off by a factor of 1.32 on average, where our limit for passing is 1.35, against the measured residual resistivities of 21 crystals with 2 to 26% of vacancies or solutes. It gave 0.6 to 1.3 times the measured value, but 3.5 times for one nitride whose perfect crystal is unstable. It put in the right order all ten pairs that differ only in amount, and whose measured values differ by over 20%. None had interstitials or exchanged atoms, and none was of NiAl, TiN, Ru, Mo, Rh or Ir.", "results": {"r²SCAN": {"the residual resistivity, in µΩ·cm": 1.4, "the same from each cell alone, µΩ·cm": [1.4, 1.5, 1.4], "the same from η of 0.2 to 0.6 eV, µΩ·cm": 1.6, "the same for the perfect crystal, which should give zero, µΩ·cm": 0.0, "states at the Fermi level, per eV and atom": 0.28, "the perfect crystal's states there": 0.29}, "PBEsol": {"the residual resistivity, in µΩ·cm": 1.4, "the same from each cell alone, µΩ·cm": [1.4, 1.5, 1.4], "the same from η of 0.2 to 0.6 eV, µΩ·cm": 1.6, "the same for the perfect crystal, which should give zero, µΩ·cm": 0.0, "states at the Fermi level, per eV and atom": 0.3, "the perfect crystal's states there": 0.31}, "LDA": {"the residual resistivity, in µΩ·cm": 1.5, "the same from each cell alone, µΩ·cm": [1.4, 1.5, 1.4], "the same from η of 0.2 to 0.6 eV, µΩ·cm": 1.6, "the same for the perfect crystal, which should give zero, µΩ·cm": 0.0, "states at the Fermi level, per eV and atom": 0.3, "the perfect crystal's states there": 0.31}}, "the methods' range, as % of their mean": 7, "the resistivity over the number of defects for each 100 of all the sites, µΩ·cm": {"r²SCAN": 0.056, "PBEsol": 0.056, "LDA": 0.06}, "each element's rough share of the states at the Fermi level within the atoms' spheres, in r²SCAN, %": {"Cu": 78, "Ag": 22}, "the relaxed cells, in PBEsol": {"density, g/cm³": 9.75, "the perfect crystal's density, g/cm³": 9.37, "swelling over the perfect crystal with as many sites, % by volume (unsure by 0.5 points or more)": 12.8, "the largest principal strain of any cell against the perfect crystal, at equal volumes, % (unsure by up to 2 points)": 2.2, "rms move of the atoms from their sites, Å": 0.12, "shortest and typical distance from an atom of the first element to the nearest of the second, Å": {"Ag–Ag": [2.62, 2.68], "Ag–Cu": [2.52, 2.57], "Cu–Cu": [2.42, 2.49]}}, "the first cell": {"vectors, Å": [[3.659, -9.299, 9.273], [3.663, -7.451, -11.141], [12.875, 5.61, 0.004]], "atoms, Å": [["Cu", 16.55, -3.64, -9.26], ["Cu", 16.49, -5.42, -7.43], ["Cu", 14.66, -11.27, -3.77], ["Cu", 16.51, -9.45, -3.76], ["Cu", 14.65, -12.98, -1.88], ["Cu", 16.52, -11.27, -1.91], ["Cu", 18.39, -9.43, -1.87], ["Cu", 11.05, -5.37, -9.29], ["Cu", 12.86, -3.6, -9.27], ["Cu", 14.75, -1.9, -9.28], ["Cu", 5.47, -1.91, 3.65], ["Cu", 12.93, -5.4, -7.49], ["Cu", 14.7, -3.62, -7.46], ["Cu", 9.17, -11.24, -5.65], ["Cu", 12.96, -7.48, -5.59], ["Cu", 14.67, -5.45, -5.68], ["Cu", 16.49, -3.68, -5.65], ["Cu", 9.08, -12.99, -3.75], ["Cu", 11.1, -11.22, -3.76], ["Cu", 12.83, -9.36, -3.76], ["Cu", 14.65, -7.52, -3.76], ["Cu", 16.45, -5.51, -3.84], ["Cu", 9.11, -14.95, -1.87], ["Cu", 12.83, -11.23, -1.89], ["Cu", 14.63, -11.22, 0.01], ["Cu", 18.38, -7.58, -0.01], ["Cu", 5.44, -7.47, -9.27], ["Cu", 9.24, -3.67, -9.28], ["Cu", 5.46, -9.28, -7.44], ["Cu", 7.29, -7.53, -7.42], ["Cu", 9.26, -5.48, -7.54], ["Cu", 11.05, -3.62, -7.45], ["Cu", 12.86, -1.87, -7.39], ["Cu", 14.73, -0.06, -7.43], ["Cu", 5.48, -11.1, -5.69], ["Cu", 7.32, -9.37, -5.72], ["Cu", 9.17, -7.47, -5.75], ["Cu", 12.91, -3.61, -5.66], ["Cu", 14.7, -1.83, -5.64], ["Cu", 7.29, -11.15, -3.86], ["Cu", 11.06, -7.5, -3.77], ["Cu", 14.7, -3.65, -3.86], ["Cu", 7.32, -13.17, -1.84], ["Cu", 11.15, -9.33, -1.89], ["Cu", 12.85, -7.54, -1.91], ["Cu", 14.73, -5.63, -1.9], ["Cu", 7.3, -14.96, -0.02], ["Cu", 9.08, -13.14, 0.03], ["Cu", 11.14, -11.14, 0.0], ["Cu", 12.84, -9.31, 0.04], ["Cu", 14.68, -7.55, 0.02], ["Cu", 16.58, -5.69, -0.01], ["Cu", 12.89, -11.1, 1.82], ["Cu", 14.65, -9.31, 1.88], ["Cu", 16.54, -7.58, 1.85], ["Cu", 3.63, -7.47, -7.47], ["Cu", 5.37, -5.63, -7.44], ["Cu", 7.41, -3.63, -7.54], ["Cu", 5.41, -7.51, -5.72], ["Cu", 9.22, -3.62, -5.7], ["Cu", 11.02, -1.77, -5.64], ["Cu", 12.87, -0.01, -5.62], ["Cu", 5.43, -9.36, -3.94], ["Cu", 9.18, -5.59, -3.86], ["Cu", 12.91, -1.79, -3.87], ["Cu", 14.69, 0.01, -3.82], ["Cu", 5.48, -11.26, -1.93], ["Cu", 9.25, -7.53, -1.91], ["Cu", 12.94, -3.69, -1.92], ["Cu", 11.07, -7.51, -0.01], ["Cu", 7.28, -13.17, 1.87], ["Cu", 11.1, -9.24, 1.9], ["Cu", 12.88, -7.55, 1.93], ["Cu", 16.55, -3.66, 1.95], ["Cu", 12.89, -9.25, 3.75], ["Cu", 14.68, -7.52, 3.78], ["Cu", 3.6, -5.65, -5.67], ["Cu", 5.43, -3.7, -5.64], ["Cu", 3.62, -7.47, -3.91], ["Cu", 7.45, -3.66, -3.77], ["Cu", 9.19, -1.75, -3.75], ["Cu", 11.1, 0.02, -3.8], ["Cu", 12.96, 1.81, -3.71], ["Cu", 9.1, -3.55, -1.88], ["Cu", 12.92, 0.11, -1.92], ["Cu", 5.35, -9.28, 0.12], ["Cu", 9.18, -5.64, 0.13], ["Cu", 12.85, -1.8, 0.06], ["Cu", 7.27, -9.3, 1.94], ["Cu", 9.22, -7.51, 1.95], ["Cu", 14.71, -1.79, 1.91], ["Cu", 7.32, -11.07, 3.76], ["Cu", 9.17, -9.26, 3.78], ["Cu", 11.0, -7.51, 3.81], ["Cu", 12.86, -5.64, 3.83], ["Cu", 14.66, -3.75, 3.81], ["Cu", 12.82, -7.41, 5.53], ["Cu", 14.59, -5.56, 5.59], ["Cu", 14.68, 1.73, -5.62], ["Cu", 5.5, -1.77, -3.7], ["Cu", 7.3, 0.08, -3.68], ["Cu", 3.56, -5.47, -1.88], ["Cu", 7.37, -1.8, -1.94], ["Cu", 12.93, 3.79, -1.75], ["Cu", 3.7, -7.33, 0.19], ["Cu", 5.49, -5.5, 0.17], ["Cu", 7.45, -3.73, 0.11], ["Cu", 9.11, -1.86, 0.04], ["Cu", 11.15, 0.12, -0.03], ["Cu", 12.9, 2.05, 0.07], ["Cu", 5.45, -7.4, 1.93], ["Cu", 7.38, -5.49, 1.91], ["Cu", 9.19, -3.73, 1.97], ["Cu", 10.97, -1.86, 1.86], ["Cu", 5.53, -9.31, 3.76], ["Cu", 9.19, -5.57, 3.82], ["Cu", 10.98, -3.78, 3.83], ["Cu", 14.72, 0.16, 3.72], ["Cu", 5.52, -11.07, 5.67], ["Cu", 7.37, -9.32, 5.62], ["Cu", 9.19, -7.42, 5.62], ["Cu", 11.02, -5.62, 5.56], ["Cu", 12.82, -3.79, 5.62], ["Cu", 14.65, -1.91, 5.65], ["Cu", 10.99, -7.33, 7.4], ["Cu", 12.8, -5.55, 7.41], ["Cu", 14.63, -3.76, 7.49], ["Cu", 1.75, -3.62, -1.84], ["Cu", 3.64, -1.74, -1.83], ["Cu", 5.52, 0.05, -1.88], ["Cu", 9.21, 2.1, 0.03], ["Cu", 11.06, 3.83, 0.04], ["Cu", 3.67, -5.5, 1.95], ["Cu", 5.55, -3.72, 1.95], ["Cu", 7.42, -1.98, 1.95], ["Cu", 11.05, 2.11, 1.84], ["Cu", 5.51, -5.49, 3.69], ["Cu", 7.38, -3.8, 3.72], ["Cu", 9.33, -1.91, 3.71], ["Cu", 10.94, 0.11, 3.78], ["Cu", 7.38, -5.52, 5.64], ["Cu", 9.24, -3.8, 5.58], ["Cu", 10.95, -1.94, 5.65], ["Cu", 5.54, -9.3, 7.54], ["Cu", 7.41, -7.5, 7.45], ["Cu", 9.22, -5.6, 7.38], ["Cu", 1.81, -1.77, 0.06], ["Cu", 3.66, 0.03, 0.01], ["Cu", 5.55, 1.9, 0.0], ["Cu", 1.79, -3.59, 1.96], ["Cu", 3.61, -1.78, 1.94], ["Cu", 5.46, 0.01, 1.93], ["Cu", 3.67, -3.68, 3.67], ["Cu", 3.66, -5.47, 5.5], ["Cu", 3.66, -7.5, 7.53], ["Cu", 16.54, -1.86, -11.12], ["Ag", 16.46, -7.36, -5.58], ["Ag", 18.44, -7.46, -3.77], ["Ag", 11.07, -7.43, -7.56], ["Ag", 11.1, -9.37, -5.68], ["Ag", 11.02, -13.09, -1.9], ["Ag", 14.62, -9.43, -1.91], ["Ag", 16.52, -7.47, -1.91], ["Ag", 16.54, -9.43, 0.02], ["Ag", 7.3, -5.64, -9.21], ["Ag", 11.05, -5.57, -5.66], ["Ag", 9.22, -9.36, -3.81], ["Ag", 12.96, -5.59, -3.74], ["Ag", 9.17, -11.23, -1.88], ["Ag", 16.59, -3.8, -1.96], ["Ag", 7.37, -5.49, -5.77], ["Ag", 7.32, -7.47, -3.89], ["Ag", 11.0, -3.61, -3.79], ["Ag", 7.17, -9.31, -1.91], ["Ag", 10.89, -5.62, -1.91], ["Ag", 14.71, -1.79, -1.95], ["Ag", 7.22, -11.25, -0.03], ["Ag", 9.26, -9.27, 0.0], ["Ag", 12.89, -5.68, -0.08], ["Ag", 14.79, -3.67, 0.02], ["Ag", 9.13, -11.18, 1.85], ["Ag", 14.74, -5.7, 1.91], ["Ag", 16.54, -5.64, 3.85], ["Ag", 7.38, -1.81, -5.55], ["Ag", 5.44, -5.55, -3.85], ["Ag", 5.34, -7.31, -1.81], ["Ag", 7.5, -5.55, -1.86], ["Ag", 11.13, -1.75, -1.87], ["Ag", 7.29, -7.42, 0.14], ["Ag", 10.94, -3.69, 0.0], ["Ag", 14.65, 0.07, 0.05], ["Ag", 5.45, -11.24, 1.91], ["Ag", 11.0, -5.7, 1.97], ["Ag", 12.86, -3.71, 1.93], ["Ag", 16.49, -3.71, 5.71], ["Ag", 3.56, -3.63, -3.75], ["Ag", 5.57, -3.67, -1.85], ["Ag", 9.18, 0.09, -1.86], ["Ag", 11.1, 1.97, -1.86], ["Ag", 12.77, 0.12, 1.96], ["Ag", 7.36, -7.39, 3.72], ["Ag", 12.81, -1.86, 3.81], ["Ag", 3.62, -3.64, 0.08], ["Ag", 5.55, -1.8, 0.09], ["Ag", 7.34, 0.13, 0.07], ["Ag", 9.36, 0.12, 1.79], ["Ag", 3.6, -7.39, 3.75], ["Ag", 5.53, -7.39, 5.68]]}, "run_times": ["relaxations with the learned potential PET-MAD, and not DFT, 4 runs (208 atoms): 23 to 42 s each on 4 vCPUs (AMD EPYC, Intel Xeon).", "PBEsol relaxation, in VASP, 4 runs (208 atoms): 903 to 5,407 s each on 32 vCPUs (AMD EPYC, Intel Xeon).", "r²SCAN single point with optical matrix elements, in VASP, 6 runs (208 atoms): 2,275 to 6,355 s each on 32 vCPUs (AMD EPYC, Intel Xeon).", "PBEsol single point with optical matrix elements, in VASP, 6 runs (208 atoms): 2,152 to 5,437 s each on 32 vCPUs (AMD EPYC, Intel Xeon).", "LDA single point with optical matrix elements, in VASP, 6 runs (208 atoms): 2,284 to 7,635 s each on 32 vCPUs (AMD EPYC, Intel Xeon)."]}